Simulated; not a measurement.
{"material": "amorphous SiO₂/largely crystalline HfO₂ with an oxide layer of 50% La and 50% Lu, at 3.6×10¹⁴ cations/cm²", "family": "thinner and thicker dipole layers between amorphous silica and largely crystalline hafnia", "design": {"dopant": "Lu", "codopant": "La", "share": 50, "cations": 4}, "added_cations_1e14_per_cm2": {"La": 1.81, "Lu": 1.81}, "method": "Learned potentials made this structure. NEP89 quenched the two films, and PET-MAD relaxed them, and then, with every mass set to 25 u, melted the middle of the stack at 5000 K, held it at 3200 K for 4.5 ps, cooled it to 1400 K in 9 ps and then to 100 K, and relaxed it. r²SCAN at 500 eV (PAW, Γ point, dipole correction) then relaxed it for up to 12 steps, towards 0.12 eV/Å. Atoms tagged 0 stayed where the potentials put them, and those tagged 2 moved as one body. The undoped stacks' and crystalline oxides' values were calculated beforehand in the DFT code, with the same PAW files. A threshold shift is the vacuum step of a blank, which is the same stack with a layer of HfO₂, less this stack's. The blank's layer has as many cations as this one. What HSE06 adds to the blank is taken from a blank with eight. No cell was tested for whether bonds still join the silica to the hafnia.", "check_against_measurements": "At this dose the method failed its check. With La, Al and Y, mean shifts from the blank were 0.165 V off, where predicting no shift gives 0.166, though the three came out in the measured order. From the stack with no layer, which wasn't the check's zero, they were 0.05 V off. The measured values were interpolated or scaled from other doses, and the other elements and quantities are unchecked at this one. Measured with La alone, in other stacks: −55 mV for each 10¹⁴/cm² (Suarez-Segovia et al., IEEE Electron Device Letters), and −0.35 V from a cap of unknown dose (Sato et al., VLSI Symposium 2008). No measured shift was compared for Lu.", "limits": "There is no silicon channel, gate metal or fixed charge, and the layer was put at the interface by hand. The potentials have no explicit long-range electrostatics. PET-MAD's energies favour large dipoles more than r²SCAN's do, so it probably exaggerates differences between layers. The slab's free faces can set its gap. The melt's height is fixed by an assumed volume for each oxide, which the added thickness mostly repeats.", "note": "This is one small glass. Its step scatters from glass to glass by 0.6 to 1.2 V, depending on the layer, so only the mean of many is a prediction. A state's shares are as the DFT code divides it among the atoms, and another division would give other shares.", "zero_of_the_shifts": "The blank only adds HfO₂ to HfO₂, which should shift nothing, yet its vacuum step lies 0.21 ± 0.05 V from that of the stack with no layer, for an unknown cause. So the zero of these shifts is unsure by about that much, and those from the blank were mostly more negative than the measured ones.", "threshold_shift_of_all_cells_V": {"mean": -0.319, "standard_error": 0.07, "cells": 128, "mean_from_the_stack_with_no_layer": -0.106}, "r2SCAN": {"vacuum_step_hafnia_less_silica_eV": -2.058, "slab_gap_eV": 3.985, "highest_filled_state_shares": {"O": 0.86, "Si": 0.04, "Hf": 0.0, "Lu": 0.1, "La": 0.0}, "lowest_empty_state_shares": {"O": 0.39, "Si": 0.0, "Hf": 0.6, "Lu": 0.0, "La": 0.0}, "threshold_shift_V": 0.487, "largest_force_left_eV_per_angstrom": 0.08, "dopants": {"La": {"effective_coordination_number": 4.43, "oxygen_bond_angstrom": 2.381, "share_of_its_oxygens_on_Si": 0.45, "share_of_its_oxygens_on_Hf": 0.73}, "Lu": {"effective_coordination_number": 5.21, "oxygen_bond_angstrom": 2.177, "share_of_its_oxygens_on_Si": 0.4, "share_of_its_oxygens_on_Hf": 0.6}}, "Si_O_Si_bridges": 43, "oxygens_on_one_Si": 10, "O_O_bonds": 0}, "structure_from_the_learned_potentials": {"cell_angstrom": [10.5, 10.5, 28.0], "elements": "O O O O O Si Si O O O O O O O Si O O Si O O O Si Si Si Si O O Si O O O Si O Si O O O O O O O Si O O O Si O Si O O Si Si O O Si O Si O O Si Si O O O Si O Si O O Si O Si Hf Hf Hf Hf Hf O O O O Hf O O Hf O Hf Hf Hf O O O O Hf O Hf O O O O O O O O O O O O O O O Hf Hf O Hf O Hf O O O Hf O Hf O O O O Hf O Hf O Hf Hf Hf O O O O O O O O O Hf Lu Lu O O O O O La O La", "tags": "1110111100111110000111101000101100000110110110000100000100101100011000012121212121222121221112221112222122112112122122121111221111112122122122111111111111", "positions_angstrom": [[3.701, 8.225, 12.787], [0.575, 10.023, 12.608], [2.083, 4.532, 10.168], [6.349, 4.383, 5.852], [6.916, 8.928, 9.419], [3.568, 7.057, 11.736], [2.265, 4.398, 11.757], [2.721, 7.362, 10.39], [3.03, 7.819, 6.205], [0.044, 4.913, 8.583], [0.106, 0.289, 10.054], [9.234, 4.954, 16.621], [9.961, 2.995, 14.655], [7.471, 7.387, 11.476], [3.608, 1.896, 11.59], [4.617, 9.996, 6.373], [5.6, 1.878, 5.859], [1.66, 4.864, 8.639], [2.139, 3.711, 7.607], [2.698, 5.822, 12.441], [7.788, 9.954, 11.771], [7.665, 3.299, 10.95], [2.477, 8.72, 9.509], [7.954, 4.515, 6.117], [6.535, 6.202, 10.901], [3.749, 8.804, 8.554], [10.024, 2.492, 7.538], [2.183, 3.877, 5.986], [6.447, 2.778, 10.026], [4.959, 3.397, 7.932], [2.011, 1.546, 11.67], [9.932, 6.093, 15.644], [3.728, 3.622, 5.556], [8.817, 10.15, 6.253], [9.662, 0.844, 5.521], [1.021, 2.878, 5.391], [1.15, 9.013, 8.551], [7.727, 2.447, 12.282], [7.237, 4.833, 11.339], [2.187, 6.271, 8.044], [1.004, 3.877, 12.622], [0.715, 3.89, 14.217], [5.723, 0.973, 8.331], [9.38, 8.54, 10.023], [2.446, 9.842, 10.647], [6.803, 7.678, 8.404], [1.872, 5.429, 5.578], [10.202, 9.527, 9.035], [5.679, 7.827, 7.235], [6.129, 9.753, 14.784], [5.149, 3.364, 6.304], [10.038, 2.383, 5.91], [9.385, 9.998, 7.754], [8.171, 4.303, 7.732], [5.798, 0.552, 6.749], [3.965, 2.014, 10.005], [9.48, 3.697, 8.48], [8.848, 3.365, 5.371], [0.374, 7.113, 16.482], [4.233, 8.568, 7.04], [7.911, 8.778, 10.739], [9.005, 3.287, 9.98], [7.244, 10.468, 6.37], [8.555, 5.945, 5.6], [9.135, 7.288, 6.32], [2.348, 9.656, 15.419], [5.26, 2.307, 9.094], [8.223, 7.359, 7.678], [0.26, 7.228, 6.497], [1.817, 6.752, 6.533], [8.934, 8.699, 5.518], [1.197, 0.189, 11.275], [0.994, 1.416, 22.193], [5.122, 4.758, 18.527], [3.589, 3.167, 21.108], [10.124, 8.579, 18.144], [8.837, 6.666, 21.085], [3.448, 1.477, 17.088], [2.472, 4.915, 20.813], [3.924, 6.67, 18.91], [7.717, 4.917, 20.8], [2.444, 3.306, 17.188], [4.959, 3.171, 22.582], [7.402, 10.161, 22.618], [6.254, 1.415, 22.204], [8.453, 1.578, 17.045], [3.59, 6.668, 21.106], [7.057, 6.394, 16.062], [8.835, 10.166, 21.084], [2.146, 3.164, 22.629], [8.71, 6.931, 15.026], [4.076, 8.444, 17.002], [6.095, 3.068, 18.171], [6.254, 4.916, 22.202], [10.204, 3.166, 22.56], [0.998, 4.914, 22.195], [2.953, 6.727, 15.266], [0.317, 5.462, 14.471], [0.618, 2.871, 17.774], [4.999, 1.423, 20.623], [4.999, 8.417, 20.621], [7.403, 6.666, 22.616], [2.144, 6.667, 22.622], [6.14, 10.469, 17.866], [7.718, 8.416, 20.797], [10.246, 1.42, 20.603], [6.328, 6.246, 18.024], [9.385, 6.725, 18.84], [10.247, 8.42, 20.605], [3.563, 3.481, 12.157], [2.054, 3.599, 15.147], [6.255, 8.414, 22.2], [7.423, 10.215, 16.256], [7.402, 3.168, 22.618], [0.998, 8.417, 22.193], [6.957, 8.301, 17.004], [3.587, 10.17, 21.105], [4.958, 10.17, 22.577], [3.866, 10.136, 19.009], [2.143, 10.167, 22.626], [2.583, 10.049, 17.37], [1.568, 5.15, 17.932], [4.98, 1.47, 18.517], [5.605, 6.804, 14.873], [10.205, 6.668, 22.559], [4.958, 6.668, 22.581], [0.771, 0.143, 17.878], [5.448, 8.323, 18.398], [5.018, 6.301, 11.526], [2.594, 6.754, 17.201], [3.609, 3.206, 18.994], [10.156, 4.833, 18.501], [8.835, 3.167, 21.085], [9.826, 1.424, 18.468], [2.471, 1.419, 20.81], [10.246, 4.915, 20.607], [9.344, 9.396, 16.33], [2.473, 8.42, 20.812], [4.997, 4.921, 20.622], [8.976, 10.084, 18.985], [10.202, 10.172, 22.559], [7.718, 1.416, 20.807], [7.471, 1.342, 14.822], [8.212, 2.955, 15.582], [6.67, 0.716, 12.94], [4.313, 8.59, 14.732], [3.932, 4.795, 16.863], [4.66, 1.11, 12.471], [1.655, 8.328, 18.137], [6.406, 6.368, 9.293], [8.996, 3.275, 19.046], [4.259, 5.001, 14.429], [6.798, 4.409, 15.482], [0.409, 8.97, 14.482]]}, "structure_after_r2SCAN": {"cell_angstrom": [10.5, 10.5, 28.0], "elements": "O O O O O Si Si O O O O O O O Si O O Si O O O Si Si Si Si O O Si O O O Si O Si O O O O O O O Si O O O Si O Si O O Si Si O O Si O Si O O Si Si O O O Si O Si O O Si O Si Hf Hf Hf Hf Hf O O O O Hf O O Hf O Hf Hf Hf O O O O Hf O Hf O O O O O O O O O O O O O O O Hf Hf O Hf O Hf O O O Hf O Hf O O O O Hf O Hf O Hf Hf Hf O O O O O O O O O Hf Lu Lu O O O O O La O La", "tags": "1110111100111110000111101000101100000110110110000100000100101100011000012121212121222121221112221112222122112112122122121111221111112122122122111111111111", "positions_angstrom": [[3.73, 8.336, 12.666], [0.533, 10.152, 12.472], [2.134, 4.564, 10.15], [6.349, 4.383, 5.852], [6.92, 8.951, 9.386], [3.567, 7.121, 11.682], [2.287, 4.46, 11.737], [2.681, 7.41, 10.372], [3.03, 7.819, 6.205], [0.044, 4.913, 8.583], [0.106, 0.362, 9.95], [9.239, 5.282, 16.48], [9.912, 3.276, 14.592], [7.439, 7.474, 11.481], [3.597, 1.962, 11.579], [4.617, 9.996, 6.373], [5.6, 1.878, 5.859], [1.66, 4.864, 8.639], [2.139, 3.711, 7.607], [2.706, 5.899, 12.41], [7.743, 10.075, 11.695], [7.692, 3.366, 10.944], [2.473, 8.771, 9.494], [7.954, 4.515, 6.117], [6.537, 6.263, 10.908], [3.749, 8.804, 8.554], [10.024, 2.492, 7.538], [2.183, 3.877, 5.986], [6.47, 2.778, 10.057], [4.959, 3.397, 7.932], [1.991, 1.656, 11.593], [9.985, 6.371, 15.494], [3.728, 3.622, 5.556], [8.817, 10.15, 6.253], [9.662, 0.844, 5.521], [1.021, 2.878, 5.391], [1.15, 9.013, 8.551], [7.792, 2.588, 12.318], [7.256, 4.9, 11.321], [2.187, 6.271, 8.044], [0.979, 3.986, 12.545], [0.705, 4.109, 14.134], [5.723, 0.973, 8.331], [9.383, 8.585, 10.066], [2.453, 9.933, 10.592], [6.803, 7.678, 8.404], [1.872, 5.429, 5.578], [10.202, 9.527, 9.035], [5.679, 7.827, 7.235], [6.326, 9.944, 14.629], [5.149, 3.364, 6.304], [10.038, 2.383, 5.91], [9.385, 9.998, 7.754], [8.171, 4.303, 7.732], [5.798, 0.552, 6.749], [3.994, 2.053, 10.01], [9.48, 3.697, 8.48], [8.848, 3.365, 5.371], [0.439, 7.362, 16.355], [4.233, 8.568, 7.04], [7.888, 8.854, 10.721], [9.022, 3.306, 9.984], [7.244, 10.468, 6.37], [8.555, 5.945, 5.6], [9.135, 7.288, 6.32], [2.469, 9.998, 15.239], [5.288, 2.32, 9.095], [8.223, 7.359, 7.678], [0.26, 7.228, 6.497], [1.817, 6.752, 6.533], [8.934, 8.699, 5.518], [1.193, 0.306, 11.162], [1.111, 1.766, 22.001], [5.215, 5.097, 18.327], [3.705, 3.516, 20.916], [10.22, 8.911, 17.968], [8.953, 7.016, 20.893], [3.551, 1.818, 16.914], [2.589, 5.265, 20.62], [4.011, 7.009, 18.74], [7.834, 5.267, 20.608], [2.523, 3.636, 17.03], [5.076, 3.52, 22.389], [7.518, 10.511, 22.426], [6.37, 1.765, 22.012], [8.581, 1.865, 16.847], [3.706, 7.018, 20.913], [7.138, 6.794, 15.877], [8.951, 10.516, 20.892], [2.262, 3.514, 22.437], [8.815, 7.255, 14.837], [4.187, 8.778, 16.813], [6.194, 3.409, 17.926], [6.37, 5.266, 22.009], [10.32, 3.516, 22.368], [1.115, 5.264, 22.003], [3.0, 7.083, 15.111], [0.365, 5.701, 14.345], [0.71, 3.225, 17.629], [5.115, 1.772, 20.431], [5.116, 8.766, 20.429], [7.519, 7.016, 22.424], [2.261, 7.017, 22.43], [6.231, 10.801, 17.7], [7.835, 8.766, 20.605], [10.362, 1.77, 20.411], [6.384, 6.597, 17.828], [9.47, 7.068, 18.684], [10.363, 8.77, 20.413], [3.575, 3.541, 12.157], [2.067, 3.842, 15.03], [6.372, 8.764, 22.008], [7.544, 10.54, 16.132], [7.518, 3.517, 22.426], [1.114, 8.767, 22.0], [7.117, 8.642, 16.912], [3.704, 10.519, 20.912], [5.074, 10.519, 22.384], [3.966, 10.481, 18.822], [2.26, 10.517, 22.433], [2.679, 10.393, 17.177], [1.668, 5.472, 17.789], [5.079, 1.814, 18.318], [5.659, 7.166, 14.728], [10.321, 7.017, 22.367], [5.075, 7.018, 22.389], [0.886, 0.493, 17.711], [5.53, 8.67, 18.226], [5.016, 6.332, 11.541], [2.676, 7.079, 17.039], [3.729, 3.547, 18.817], [10.244, 5.169, 18.317], [8.952, 3.517, 20.893], [9.937, 1.761, 18.28], [2.587, 1.769, 20.618], [10.363, 5.265, 20.415], [9.476, 9.705, 16.158], [2.59, 8.77, 20.62], [5.113, 5.271, 20.43], [9.075, 10.425, 18.798], [10.319, 10.522, 22.366], [7.834, 1.766, 20.614], [7.171, 1.759, 14.841], [8.134, 3.292, 15.477], [6.66, 0.881, 12.892], [4.387, 8.941, 14.538], [3.993, 5.129, 16.685], [4.597, 1.122, 12.483], [1.749, 8.672, 17.934], [6.385, 6.395, 9.307], [9.082, 3.612, 18.858], [4.381, 5.319, 14.298], [6.781, 4.813, 15.351], [0.546, 9.12, 14.342]]}, "run_times": ["melt and quench of 2 cells with the learned potential PET-MAD, 64 runs (154 atoms): 2,233 to 4,545 s each on 4 vCPUs (AMD EPYC, Intel Xeon).", "r²SCAN relaxation, 128 runs (154 atoms): 103 to 852 s each on 16 vCPUs (AMD EPYC, Intel Xeon).", "HSE06 single point, 4 runs (154 atoms): 422 to 694 s each on 16 vCPUs (AMD EPYC)."]}